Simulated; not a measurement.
{"formula": "CoInCr4Se8", "space_group": "F-43m", "property": "magnetic ground state among collinear orders", "method": {"name": "r²SCAN", "program": "dft", "known_error": "On metals of V to Ni other than oxides and halides in our tests, it told rightly whether a magnet has a net moment or is an antiferromagnet in 82 of 96, made strong magnets' net moments 14% too large on average, and gave moments to 13 of 22 that have no magnetic order. Its competing phases and elements may have used one too. Put on one zero, their energies agreed within 0.13 meV per atom in nine of ten, but about one magnetic run in fifty ended in another state."}, "notes": ["The moments are spins alone, and a site's is that within a sphere whose radius is about 0.4 of its atom's shortest bond.", "A label such as Se1 counts that element's sites, in the structure's order.", "The polarisation is averaged over about 0.1 eV.", "Moments that are too large can reverse the polarisation's sign, as they do in iron.", "In our tests r²SCAN made most magnetic metals' net moments too large, a few by over half. A weak moment can be several times too large, and even a large one may not be real.", "Without a U, r²SCAN can turn an insulating sulfide or selenide with moments into a metal, as r²SCAN did GaV₄S₈ in our tests, though most such metals had no gap in HSE06 either."], "caution": "Some of these results are doubtful; see the notes after them.", "values": {"magnetic_order": "ferrimagnetic", "kind_of_order_is_decided_in_this_method": true, "net_moment_μB_per_formula_unit": 9.92, "magnetisation_T": 0.38, "site_moments_μB": {"Co": -2.28, "Cr": 3.02, "Se1": -0.09, "Se2": -0.12}, "list_of_orders": [{"order": "the ground state's order (spins opposed in none of the Cr–Cr pairs at 3.69 Å, none at 3.87 Å and all of the Co–Cr pairs at 4.42 Å)", "energy_meV_per_magnetic_atom": -53}, {"order": "spins opposed in none of the Cr–Cr pairs at 3.69 Å, 2/3 at 3.87 Å and half of the Co–Cr pairs at 4.42 Å", "energy_meV_per_magnetic_atom": -43}, {"order": "spins opposed in 2/3 of the Cr–Cr pairs at 3.69 Å, none at 3.87 Å and 2/3 of the Co–Cr pairs at 4.42 Å", "energy_meV_per_magnetic_atom": -32}, {"order": "parallel spins", "energy_meV_per_magnetic_atom": 0}]}, "structure": {"cell": {"a": 10.653}, "sites": [["Co", "4a", 0, 0, 0], ["In", "4c", 0.25, 0.25, 0.25], ["Cr", "16e", 0.6288, 0.6288, 0.6288], ["Se", "16e", 0.3894, 0.3894, 0.3894], ["Se", "16e", 0.8677, 0.8677, 0.8677]], "relaxed_in": "r²SCAN", "starting_structure": "a calculated one, made by putting other elements into a structure from the Materials Project or the Crystallography Open Database and relaxing it with the learned potential PET-OMat"}, "ground_state": {"method": "r²SCAN", "program": "dft", "energy_above_hull_meV_per_atom": 6}, "notes_on_the_results": {"notes": ["By their coarse meshes of k-points, the list's energies can be several meV off.", "Spins are parallel out to 3.88 Å, and opposed in all of the Co–Cr pairs at 4.41 Å.", "This is the lowest state found from ten collinear starts. The list's distances and energies, per Co or Cr atom, are from rougher runs with fewer k-points, on the structure relaxed from parallel spins. With the two compared states relaxed and with the full k-points, this state lies 56 meV per Co or Cr atom below parallel spins. The list leaves out further states, from −30 up.", "The ground state's Fermi level lies about 0.6 eV above a gap of about 0.3 eV, with 1 electron between them for every 14 atoms."]}}